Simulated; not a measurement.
{"formula": "CuAs2O4", "space_group": "P4_2/mbc", "property": "the elastic constants, and the bulk, shear and Young's moduli", "method": {"name": "small strains, starting from the crystal as relaxed in optB86b-vdW", "program": "VASP 6.6.1", "run_in": "optB86b-vdW", "as_run": ["VASP strained the relaxed crystal, in optB86b-vdW."], "by_quantity": ["bulk modulus: optB86b-vdW, Hill's mean"], "in_general": "The cell is strained slightly along each independent direction, its atoms are relaxed, and the elastic constants are read from the stresses, in the ground state's own method and magnetic order. The moduli are Hill's means for a dense polycrystal at 0 K. They say how a perfect crystal gives at first, and nothing of when it yields or breaks. Our DFT code, VASP or ABINIT gives the forces and stresses, and our own scripts fit the constants to them. Outside our DFT code they also relax the atoms, and they correct VASP's stress for its cutoff."}, "notes": ["VASP strained the relaxed crystal, in optB86b-vdW."], "caution": "Some of these results are doubtful; see the notes after them.", "structure": {"cell": {"a": 8.652, "c": 5.588}, "sites": [["Cu", "4d", 0, 0.5, 0.25], ["As", "8h", 0.1586, 0.2017, 0], ["O", "8g", 0.202, 0.702, 0.25], ["O", "8h", 0.1268, 0.4061, 0]], "relaxed_in": "optB86b-vdW", "starting_structure": "a measured one from the Crystallography Open Database"}, "values": {"bulk_modulus_in_GPa": 35, "shear_modulus_in_GPa": 12, "Young's_modulus_in_GPa": 33}, "notes_on_the_results": {"notes": ["Elastic constants in GPa (atoms relaxed under strains of about 1%, x along a and y in the plane of a and b): C₁₁ = 34.9, C₁₂ = 30.0, C₁₃ = 18.7, C₃₃ = 142, C₄₄ = 7.6, C₆₆ = 24.3.", "A polycrystal, by Hill's mean: bulk modulus 34.8 GPa, shear modulus 12.1 GPa, Young's modulus 32.5 GPa, Poisson's ratio 0.34. The crystal is so anisotropic that the mean is only a rough guide, since Reuss's and Voigt's bounds put the shear modulus between 6.7 and 17.5 GPa."]}, "run_times": {"this_calculation": ["The learned potential PET-OMat, finite-difference Hessian to precondition DFT's relaxation, 5 runs (28 atoms): 12 to 14 s each on 4 vCPUs (AMD EPYC), summing to 65 s.", "VASP, optB86b-vdW relaxation in a fixed cell for the elastic constants, 5 runs (28 atoms, 128 k-points, spin-polarised): from 6.1 min (1 step) to 61 min (5 steps) on 32 vCPUs, summing to 2.5 h.", "VASP, optB86b-vdW single point for the elastic constants (28 atoms, 128 k-points, spin-polarised): 8.6 min on 32 vCPUs (AMD EPYC).", "Together these used 85 vCPU-hours."]}}